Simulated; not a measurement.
{"material": "amorphous Zn₆₈W₂₀Ge₁₂ oxide", "nominal_atomic_percent": {"Ge": 4.76, "O": 60.32, "W": 7.94, "Zn": 26.98}, "how_its_cells_were_made": "The learned potential PET-MAD-S 1.6 cooled 6 melts of about 101 atoms (starting temperature 2500 to 4000 K) at 55 to 87 K/ps, with its pressure corrected to DFT's, to 45% of their starting temperature, and then to 300 K in a few ps. VASP, in r²SCAN+rVV10 without spin, then relaxed each glass's atoms and volume at 0 K. Springs kept the hot anions from pairing. So fast a quench leaves more disorder than a real glass has, and the composition may really crystallise or unmix.", "cell": "Number 4 of 6. One cell's values scatter about the glass's.", "atoms_in_the_cell": {"Ge": 5, "O": 61, "W": 8, "Zn": 27}, "structure": {"method": "A learned potential's quench, last relaxed in r²SCAN+rVV10 by our DFT code.", "cubic_cell_side_angstrom": 11.073, "positions_angstrom": {"Ge": [[1.78, 0.6, 7.09], [5.51, 4.33, 5.97], [6.21, 2.14, 9.71], [0.41, 6.43, 4.85], [3.81, 6.97, 9.07]], "O": [[10.23, 5.68, 5.77], [5.25, 4.94, 4.36], [7.79, 8.75, 2.09], [0.35, 1.27, 10.88], [5.97, 7.52, 5.37], [10.44, 3.9, 9.9], [0.14, 6.89, 3.16], [9.68, 10.01, 7.07], [0.2, 9.52, 1.06], [6.6, 1.08, 11.05], [6.95, 9.84, 7.33], [8.0, 8.77, 10.52], [0.68, 9.39, 9.52], [1.94, 9.94, 7.13], [3.14, 8.33, 10.0], [5.8, 7.32, 0.22], [2.77, 9.55, 1.1], [0.89, 1.03, 2.62], [6.88, 5.01, 6.85], [6.6, 6.61, 2.61], [1.13, 7.09, 0.29], [8.47, 1.26, 6.41], [3.82, 5.57, 10.11], [10.93, 4.06, 3.64], [8.52, 7.44, 6.94], [2.04, 9.31, 3.59], [8.77, 0.3, 1.39], [5.46, 7.02, 8.46], [2.03, 5.79, 4.92], [10.17, 3.05, 1.35], [6.7, 0.97, 3.22], [4.14, 0.39, 2.78], [2.62, 7.06, 7.77], [7.0, 3.72, 9.86], [0.45, 8.0, 5.79], [0.49, 1.25, 8.09], [7.17, 9.8, 4.34], [3.16, 6.52, 2.3], [8.94, 0.25, 9.3], [4.14, 4.44, 7.07], [8.34, 4.02, 4.55], [1.43, 4.1, 1.34], [9.47, 1.64, 3.77], [1.6, 3.77, 7.23], [8.54, 6.15, 0.64], [1.33, 1.12, 5.47], [6.56, 1.18, 8.29], [10.86, 6.6, 8.27], [4.67, 4.32, 1.58], [3.28, 1.47, 7.32], [9.35, 4.0, 7.46], [5.21, 9.04, 3.15], [4.88, 11.01, 5.43], [2.91, 3.19, 3.94], [6.04, 2.66, 5.89], [8.31, 5.89, 9.03], [7.8, 3.59, 2.04], [2.03, 3.23, 10.15], [4.53, 2.57, 9.71], [8.56, 7.57, 4.37], [10.14, 9.93, 4.03]], "W": [[6.89, 7.9, 3.91], [9.4, 5.96, 7.52], [0.44, 3.1, 0.03], [5.47, 10.85, 3.78], [1.59, 8.75, 11.02], [7.49, 7.6, 0.7], [9.33, 3.33, 3.26], [8.28, 11.01, 7.58]], "Zn": [[6.4, 5.28, 8.73], [0.16, 8.8, 2.89], [1.37, 2.9, 2.94], [3.15, 3.16, 8.41], [2.5, 5.47, 6.75], [7.95, 3.18, 6.35], [1.91, 9.3, 5.39], [5.19, 1.22, 6.86], [2.25, 2.96, 5.62], [9.62, 8.71, 5.6], [2.36, 10.95, 2.47], [7.39, 1.78, 1.56], [8.51, 10.52, 3.11], [4.44, 6.13, 0.87], [11.01, 0.53, 4.37], [6.26, 4.58, 2.72], [10.99, 3.15, 7.86], [3.77, 3.69, 0.04], [1.3, 5.96, 1.9], [7.92, 10.67, 10.86], [10.66, 0.33, 1.37], [8.63, 4.6, 10.51], [3.51, 4.95, 3.48], [0.99, 8.19, 7.86], [6.6, 7.92, 7.18], [10.89, 0.04, 9.4], [3.48, 8.34, 2.67]]}}, "density": {"method": "The volume that VASP's r²SCAN+rVV10 gave after the learned potential's quench.", "known_error": "It was 4% from the measured density (root mean square) in 45 oxide glasses and dense films.", "g_per_cm3": 5.6}, "thermal_conductivity": {"method": "Calculated by the harmonic theory of Allen and Feldman, in r²SCAN+rVV10 without spin, by our plane-wave PAW DFT code. That relaxed the cell's atoms again at its volume, to 0.003 eV/Å, and found its force constants by perturbation theory, at 500 eV and Γ. They were interpolated to 4×4×4 wavevectors, with the long-ranged forces of the Born charges. A mode's diffusivity sums its couplings to the others by the heat flux, and we gave that sum's delta function a Gaussian's standard deviation of 0.96 meV, which is four spacings of the lower half of the modes. The modes have Bose–Einstein statistics, and the structure is frozen at every temperature. Anharmonicity, the long free paths of sound waves, any electrons' heat and a film's interfaces are left out.", "known_error": "It usually reads low, and it failed its check on films. For about 55 bulk oxide glasses at room temperature, it gave a median 0.8 of the measured value, and 0.65 to 1.1 for eight in ten. About a quarter of those were measured as diffusivities, which we multiplied by our own heat capacities. For 19 oxide and nitride films the median was 0.8 too, but that range was 0.5 to 1.6, and it predicted the changes between one laboratory's films no better than assuming none. In–Zn and In–Ga–Zn oxides read 0.45 to 0.75, and no oxide of Hf or Zr could be checked. Other temperatures are nearly unchecked, and the cold values can be much lower still, as Si₃N₄'s was at 100 K.", "at_300_k_w_per_m_k": 0.58, "along_x_y_and_z_at_300_k_w_per_m_k": [0.569, 0.569, 0.601], "by_temperature_w_per_m_k": {"100 K": 0.363, "150 K": 0.452, "200 K": 0.51, "250 K": 0.55, "300 K": 0.58, "400 K": 0.617, "500 K": 0.639, "600 K": 0.652}}, "dielectric_response": {"method": "Perturbation theory in r²SCAN+rVV10 by our DFT code, on a shifted 2×2×2 mesh, with the ions' part from the harmonic modes at Γ. One soft mode can dominate that part in a cell.", "known_error": "These weren't themselves checked against measurements. In 356 oxide cells both constants were a median 2% above those of a method in VASP, whose static constant erred by about 25% against measured oxides. That one was 1.6 to 1.8 times too high for five of nine films with much La or Zr, and only 0.4 to 0.6 of the four highest measured constants, those of Nb₂O₅, SrTa₂O₆, LaLuO₃ and a bismuth borate.", "electronic_dielectric_constant": 3.67, "static_dielectric_constant": 13.1, "mean_born_charges_e": {"Ge": 3.45, "O": -1.93, "W": 5.16, "Zn": 2.19}}, "run_times": ["r²SCAN+rVV10 relaxation, perturbation theory with a field and Allen–Feldman sums in our DFT code (101 atoms): 580 s on 16 vCPUs (AMD EPYC)."]}